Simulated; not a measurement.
{"formula": "K6SrBr8", "space_group": "Fm-3m", "property": "effective masses", "method": {"name": "r²SCAN+rVV10 without spin–orbit coupling or phonons, as the bare bands' conductivity masses, averaged over each edge's carriers at 300 K", "program": "The DFT code and BoltzTraP2 26.3.1", "known_error": "We have no test on bands as narrow as its holes', whose masses depend strongly on the functional, and whose real carriers often hop as small polarons, while in our tests the electrons' masses of 12 semiconductors were 8% off HSE06's."}, "notes": ["The distance to the next band is the least at one k-point, among the states within 0.1 eV of the edge.", "Spin–orbit coupling splits a degenerate valence top, and in our tests on nine cubic crystals made the holes' density-of-states mass 1.8 times lighter.", "The remaining notes are on the crystal's structure and ground state.", "The gap of a halide in r²SCAN+rVV10 is typically 25 to 35% too narrow, by our tests."], "structure": {"cell": {"a": 13.072}, "sites": [["K", "24d", 0, 0.25, 0.25], ["Sr", "4a", 0, 0, 0], ["Br", "8c", 0.25, 0.25, 0.25], ["Br", "24e", 0.2326, 0, 0]], "relaxed_in": "r²SCAN+rVV10", "starting_structure": "a calculated one from the Alexandria database"}, "values": {"electron_mass_mₑ": 0.4, "electron_density_of_states_mass_mₑ": 0.39, "effective_density_of_conduction_states_at_300_K_per_cm3": 6.2e+18, "conduction_bottom_at": "Γ", "distance_to_the_next_conduction_band_eV": 0.91, "hole_mass_mₑ": 4.7, "hole_density_of_states_mass_mₑ": 7.8, "effective_density_of_valence_states_at_300_K_per_cm3": 5.5e+20, "valence_top_at": "Γ", "distance_to_the_next_valence_band_eV": 0.0}, "ground_state": {"method": "r²SCAN+rVV10", "program": "dft", "energy_above_hull_meV_per_atom": 17, "magnetic_order": "none"}, "notes_on_the_results": {"notes": ["Three bands meet at the valence top, to within 5 meV."]}, "run_times": {"this_property": ["r²SCAN+rVV10 single point with band energies, 2 runs (15 atoms, 16 k-points): 4 s (bands at 2 k-points) and 7 s (bands at 10 k-points) on 4 vCPUs (AMD EPYC).", "r²SCAN+rVV10 single point with band energies, 4 runs (15 atoms, 16 k-points): from 9 s (bands at 44 k-points) to 34 s (bands at 320 k-points) on 16 vCPUs (AMD EPYC), summing to 84 s.", "BoltzTraP2, band interpolation and Boltzmann transport (15 atoms, 16 bands, 91 irreducible k-points): 8 s on 4 vCPUs (AMD EPYC).", "Together these used 24 vCPU-minutes."]}}